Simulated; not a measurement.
{"title": "On fluorinated monoclinic ZrO₂(-111), with 18.0 F per nm², one Zr atom takes 2 OCH₃ in exchange for the surface's halide", "sort": "ligand exchange", "process": "A model of a step in thermal atomic layer etching. Materials and reagents are varied systematically, so this pair needn't be a known or workable etch.", "surface": "fluorinated monoclinic ZrO₂(-111), with 18.0 F per nm². The reacting atom is one of the top Zr atoms, chosen for its bonds to F. As prepared it has 5 F and 3 O as neighbours, of which 1 F is terminal. But the starting surface here is a rebuilt form that a search found, 0.85 eV below the prepared one in r²SCAN+rVV10, in which the Zr atom has already come out onto the surface, 6.4 Å from its site, and has 6 F as neighbours. An O and an F have also traded sites 8 Å from that atom, which gives 0.2 eV of that gain.", "notation": "Each energy is that of its equation's right side less the left, so it's negative where energy is released. What isn't in square brackets is a gas.", "series": [{"series": "On fluorides and fluorinated surfaces, a metal atom takes 2 OCH₃ in exchange for the surface's halide", "what_changes": "the surface", "here": "fluorinated monoclinic ZrO₂(-111), with 18.0 F per nm²"}, {"series": "On fluorinated monoclinic ZrO₂(-111), with 18.0 F per nm², one Zr atom takes 2 of an anionic ligand in exchange for the surface's halide", "what_changes": "the ligand", "here": "OCH₃"}, {"series": "On fluorinated monoclinic ZrO₂(-111), with 18.0 F per nm², one Zr atom takes one OCH₃ after another", "what_changes": "their number", "here": 2}], "method": {"slab": "The slab was cut from the bulk crystal, with 3 trilayers, of which the lowest is held. Some of the top layer's O were each exchanged for two F, at places that were sought with the learned potential PET-MAD and ranked in r²SCAN+rVV10. That layer is an oxyfluoride, with about a quarter of the F below the surface. Its back has the same ending, which is held too. For this record DFT relaxed all but the 48 held atoms of the slab's 132 (Zr₃₆O₄₈F₄₈), in a periodic cell of 11.97 by 12.18 Å at 114° (1.33 nm²) that is 30 Å high.", "dft": "Plane-wave PAW DFT in our DFT code, with a cutoff of 570 eV (around which the plane waves fade out), the Γ point alone, Gaussian smearing of 0.02 eV and a dipole correction. Each gas is one molecule in a box, at the same cutoff. Structures were converged on r²SCAN+rVV10's own forces, to 0.03 eV/Å unless a doubt says otherwise, by our optimiser, in which a learned potential only chooses the next point. Each energy is then a single point with a search for lower electronic states, magnetic ones included. The values in HSE06-D3(BJ), rev-vdW-DF2, RPBE and ωB97M-V are such single points on r²SCAN+rVV10's structures, and not those methods' own minima or saddles. RPBE has no dispersion term, so can put a state that dispersion binds, as it does a large adsorbed molecule, far too high.", "search": "Each changed surface was searched with the potential PET-MAD-S 1.6, learned from r²SCAN without spin, with D3(BJ) added, in 432 to 768 relaxations from random starts, short hot dynamics, ligands placed anew and hops of anions. Only forms in which every ligand is whole and bonded to the reacting atom, and no other metal atom has moved by over 1.6 Å, were counted. Those counts include a deeper search, from new starts and with more moves of anions, for the starting surface, the surface with 1 OCH₃ on its Zr atom and 1 F fewer, the surface with 2 OCH₃ on its Zr atom and 2 F fewer and the surface without its Zr atom and 4 F. The prepared surface stays the start unless DFT puts another form over 0.1 eV lower. A further search began from a form of the state before that DFT had relaxed. The vacancy was also searched without the limit on moves, which found nothing over 0.1 eV below the given form. More starts were then made from these states' forms and their relatives' (with other ligands, or more or fewer, on this slab or a like one), and most were first relaxed and ranked with a second learned potential. Such a start led DFT to the given form of [the starting surface], [the surface with 1 OCH₃ on its Zr atom and 1 F fewer], [the surface with 2 OCH₃ on its Zr atom and 2 F fewer] and [the surface without its Zr atom and 4 F]. This record's counts and times leave out that ranking, and the starts that weren't kept. Molecules' shapes and spins were searched with the learned potential OrbMol-v2. DFT relaxed the lowest one or few of each, and its own lowest is given. A lower form may exist."}, "known_errors": ["This sort missed our check against the temperatures at which chlorosilanes and TiCl₄ begin to etch fluoride powders, which tests only an order. Over 17 cases, the energy of an atom's whole removal from one flat face in r²SCAN+rVV10 put 28 of 38 like pairs (74%) in the measured order, where the mark was 75% and chance gives 50%. Those cases rest on seven slabs, and no other ligand or sort of surface was tested.", "A search with twice the effort and another seed led DFT to a form of one of the changed surfaces over 0.1 eV lower in 11 of 46 repeated cases (by up to 1.33 eV). Those repeats were made without any deeper search. On halides, slabs with 1.5 to 2.1 times the atoms changed 12 cases' energies by 0.076 eV on average (2.1% of their mean size), and by at most 0.22. VASP, on the same structures and where it found the same total moments, changed 26 cases' energies by 0.035 eV on average (1.3% of their mean size), and by at most 0.18. A finer k-mesh changed 24 cases' energies by 0.007 eV on average (0.2% of their mean size), and by at most 0.08.", "With two or more ligands on the atom, one search alone can miss a far lower form. ", "Molecules and crystals passed our check of the changes between like cases, against measured or tabulated enthalpies, which include the vibrations that these energies lack. r²SCAN+rVV10's mean errors, with their shares of the enthalpies' mean size, were 0.17 eV (5%) for 19 sublimations of halides, 0.10 eV (9%) for 13 gaseous dimers and adducts, 0.31 eV (33%) for 9 gas reactions that each exchange two to four F for Cl (half of it from InF₃ alone) and 0.33 eV (35%) for 4 reactions that form gaseous acetylacetonates. In the first two groups its values mostly lie above the enthalpies. On r²SCAN+rVV10's structures the four shares were 4, 8, 50 and 52% in HSE06-D3(BJ); 11, 10, 39 and 46% in rev-vdW-DF2; 43, 42, 41 and 53% in RPBE; 4, 5, 35 and 24% in ωB97M-V.", "Energies are electronic ones, extrapolated to no smearing, with no zero-point, thermal or entropy terms and no spin–orbit coupling. They hold for this slab and coverage, and the slab's size wasn't varied for this case.", "These are differences between minima. No barrier was calculated, nor any decomposition of the ligands, and each gas is the one written molecule, though some would condense or form larger ones."], "doubts": ["Some of these results are doubtful; see the notes after them."], "values": [{"quantity": "energy to take up the last ligand from its acid", "definition": "[the surface with 1 OCH₃ on its Zr atom and 1 F fewer] + CH₃OH → [the surface with 2 OCH₃ on its Zr atom and 2 F fewer] + HF", "eV": {"r²SCAN+rVV10": -0.01, "HSE06-D3(BJ)": -0.08, "rev-vdW-DF2": -0.02, "RPBE": 0.5, "ωB97M-V": -0.07}, "agreement": "The 4 methods with dispersion agree on the sign, and span 0.07 eV."}, {"quantity": "energy for the atom to leave with its ligands", "definition": "[the surface with 2 OCH₃ on its Zr atom and 2 F fewer] → [the surface without its Zr atom and 4 F] + ZrF₂(OCH₃)₂", "eV": {"r²SCAN+rVV10": 3.63, "HSE06-D3(BJ)": 3.18, "rev-vdW-DF2": 2.52, "ωB97M-V": 3.7}}, {"quantity": "energy for the atom to leave as its plain halide", "definition": "[the starting surface] → [the surface without its Zr atom and 4 F] + ZrF₄", "eV": {"r²SCAN+rVV10": 2.66, "HSE06-D3(BJ)": 2.46, "rev-vdW-DF2": 2.09, "RPBE": 0.89, "ωB97M-V": 2.71}, "agreement": "The 4 methods with dispersion agree on the sign, and span 0.62 eV, or 23% of r²SCAN+rVV10's value. RPBE, without dispersion, has the same sign as r²SCAN+rVV10."}, {"quantity": "energy of the whole removal from this site", "definition": "[the starting surface] + 2 CH₃OH → [the surface without its Zr atom and 4 F] + ZrF₂(OCH₃)₂ + 2 HF", "eV": {"r²SCAN+rVV10": 3.49, "HSE06-D3(BJ)": 3.19, "rev-vdW-DF2": 2.86, "RPBE": 1.81, "ωB97M-V": 3.49}, "agreement": "The 4 methods with dispersion agree on the sign, and span 0.63 eV, or 18% of r²SCAN+rVV10's value. RPBE, without dispersion, has the same sign as r²SCAN+rVV10."}, {"quantity": "energy to take up the last ligand from another reagent", "definition": "[the surface with 1 OCH₃ on its Zr atom and 1 F fewer] + Si(CH₃)₃(OCH₃) → [the surface with 2 OCH₃ on its Zr atom and 2 F fewer] + SiF(CH₃)₃", "eV": {"r²SCAN+rVV10": -0.56, "HSE06-D3(BJ)": -0.59, "rev-vdW-DF2": -0.52, "RPBE": -0.11, "ωB97M-V": -0.59}, "agreement": "The 4 methods with dispersion agree on the sign, and span 0.07 eV, or 12% of r²SCAN+rVV10's value. RPBE, without dispersion, has the same sign as r²SCAN+rVV10."}, {"quantity": "energy of the whole removal from this site by that reagent", "definition": "[the starting surface] + 2 Si(CH₃)₃(OCH₃) → [the surface without its Zr atom and 4 F] + ZrF₂(OCH₃)₂ + 2 SiF(CH₃)₃", "eV": {"r²SCAN+rVV10": 2.4, "HSE06-D3(BJ)": 2.18, "rev-vdW-DF2": 1.86, "RPBE": 0.58, "ωB97M-V": 2.46}, "agreement": "The 4 methods with dispersion agree on the sign, and span 0.60 eV, or 25% of r²SCAN+rVV10's value. RPBE, without dispersion, has the same sign as r²SCAN+rVV10."}], "notes": ["With 1 OCH₃, 1 of the surface's own O has changed site. That state's energy includes this, on which the methods can differ much.", "With 1 OCH₃, the Zr atom has sunk back towards the slab, which undoes part of the rebuilding.", "With 2 OCH₃, 1 of the surface's own O has changed site. That state's energy includes this, on which the methods can differ much.", "With 2 OCH₃, the Zr atom has sunk back towards the slab, which undoes part of the rebuilding."], "states": {"about": "All of these are r²SCAN+rVV10's, unless a key names another method. An atom's number is its place in the cell, and a bonded neighbour is any atom within about 1.3 times the sum of the covalent radii. A slab's gap and edges are those of the whole thin slab at its k-points, surface states and underside included, so they aren't the material's own. Where a molecule has no bound empty level, its LUMO is a state of its box. The dipole is the whole cell's, and is positive where its positive end is on top. Numbers differ from state to state. Positions are those of the reacting atom, its ligands and their bonded neighbours, or of the atoms around a vacancy, with the vacuum along +z.", "each": [{"state": "the starting surface", "formula": "Zr₃₆O₄₈F₄₈", "other_starts_relaxed_by_dft_lie_higher_by_eV": [0.19, 0.33, 0.33, 0.37, 0.37, 0.43, 0.43, 0.85], "bonded_neighbours_Å": {"Zr112": "F128 1.89, F131 1.89, F95 1.90, F124 2.22, F130 2.22, F127 2.24"}, "bonds_that_tie_it_to_the_surface_Å": {"Zr112": [2.22, 2.22, 2.24]}, "bader_charges_e": {"Zr112": 2.82}, "gap_eV": {"r²SCAN+rVV10": 4.6, "HSE06-D3(BJ)": 5.74}, "band_edges_from_the_vacuum_eV": {"r²SCAN+rVV10": {"highest_filled": -9.79, "lowest_empty": -5.18}, "HSE06-D3(BJ)": {"highest_filled": -10.65, "lowest_empty": -4.91}}, "dipole_e_Å": -0.2, "positions_Å": "F95 0.27 -3.77 18.82; Zr112 -0.48 -2.16 18.16; F124 -1.20 -0.70 16.65; F127 0.88 -2.41 16.40; F128 -1.99 -1.82 19.26; F130 -1.85 -3.40 16.92; F131 0.73 -0.84 18.77"}, {"state": "the surface with 1 OCH₃ on its Zr atom and 1 F fewer", "formula": "Zr₃₆CH₃O₄₉F₄₇", "other_starts_relaxed_by_dft_lie_higher_by_eV": [0.33, 0.33, 0.37, 0.58, 0.58, 0.83, 0.84, 0.9, 0.9], "bonded_neighbours_Å": {"Zr112": "F130 1.88, F118 2.16, F102 2.18, F117 2.31, F94 2.43, O109 2.02, O132 2.22, O88 2.23"}, "bonds_that_tie_it_to_the_surface_Å": {"Zr112": [2.02, 2.16, 2.18, 2.23, 2.31, 2.43]}, "ligands'_bonds_to_metal_atoms_Å": ["OCH₃: O132–Zr98 2.50, O132–Zr107 2.19, O132–Zr112 2.22"], "rise_from_its_starting_place_Å": -2.83, "bader_charges_e": {"Zr112": 2.77, "O132": -1.22, "sum over the ligands": -0.59}, "gap_eV": {"r²SCAN+rVV10": 4.28, "HSE06-D3(BJ)": 5.38}, "dipole_e_Å": 0.04}, {"state": "the surface with 2 OCH₃ on its Zr atom and 2 F fewer", "formula": "Zr₃₆C₂H₆O₅₀F₄₆", "other_starts_relaxed_by_dft_lie_higher_by_eV": [0.32, 0.32, 0.32, 0.32, 0.39, 0.79, 0.79, 0.85, 1.09], "bonded_neighbours_Å": {"Zr111": "F129 1.90, F101 2.19, F116 2.33, F117 2.37, O108 2.03, O131 2.19, O88 2.24, O136 2.24"}, "bonds_that_tie_it_to_the_surface_Å": {"Zr111": [2.03, 2.19, 2.24, 2.33, 2.37]}, "ligands'_bonds_to_metal_atoms_Å": ["OCH₃: O131–Zr98 2.08, O131–Zr111 2.19", "OCH₃: O136–Zr97 2.49, O136–Zr106 2.19, O136–Zr111 2.24"], "rise_from_its_starting_place_Å": -2.83, "bader_charges_e": {"Zr111": 2.75, "O131": -1.22, "O136": -1.22, "sum over the ligands": -1.17}, "gap_eV": {"r²SCAN+rVV10": 4.27, "HSE06-D3(BJ)": 5.37}, "band_edges_from_the_vacuum_eV": {"r²SCAN+rVV10": {"highest_filled": -8.76, "lowest_empty": -4.49}, "HSE06-D3(BJ)": {"highest_filled": -9.6, "lowest_empty": -4.23}}, "dipole_e_Å": 0.29, "positions_Å": "O88 -2.95 3.78 13.67; Zr97 -4.21 5.42 14.24; Zr98 1.50 1.72 14.27; F101 -0.13 5.00 14.37; Zr106 -4.31 2.13 14.65; O108 -2.24 1.70 15.04; Zr111 -1.47 3.55 15.33; F116 -2.32 5.72 15.43; F117 -0.31 2.71 13.44; F129 -1.25 4.07 17.14; O131 0.36 2.46 15.84; C132 0.72 2.19 17.23; H133 1.74 1.84 17.28; H134 0.05 1.42 17.61; H135 0.62 3.11 17.80; O136 -3.61 3.74 15.97; C137 -3.97 3.87 17.37; H138 -5.05 3.90 17.45; H139 -3.58 3.02 17.92; H140 -3.53 4.79 17.74"}, {"state": "CH₃OH", "formula": "CH₄O", "bonded_neighbours_Å": {"H1": "O2 0.96"}, "bader_charges_e": {"H1": 0.56, "O2": -1.11}}, {"state": "HF", "formula": "HF", "bonded_neighbours_Å": {"H1": "F2 0.92"}, "bader_charges_e": {"H1": 0.72, "F2": -0.72}}, {"state": "the surface without its Zr atom and 4 F", "formula": "Zr₃₅O₄₈F₄₄", "other_starts_relaxed_by_dft_lie_higher_by_eV": [0.06, 0.09, 0.1, 0.12, 0.15, 1.17, 1.21, 1.3, 1.33, 1.37], "bonded_neighbours_Å": {"F123": "Zr105 1.89", "F126": "Zr111 1.89", "F121": "Zr102 1.89", "Zr105": "F123 1.89, F99 2.23, O92 2.12, O109 2.15, O89 2.19, O86 2.23, O79 2.25", "F124": "Zr106 1.90", "Zr112": "F127 1.88, F117 2.12, F100 2.24, F114 2.41, O85 2.06, O109 2.15, O89 2.16", "Zr106": "F124 1.90, F119 2.19, O88 2.11, O108 2.13, O85 2.16, O91 2.25, O80 2.30"}, "gap_eV": {"r²SCAN+rVV10": 4.55, "HSE06-D3(BJ)": 5.69}, "dipole_e_Å": 0.01, "positions_Å": "Zr105 8.45 9.46 14.56; Zr106 14.61 13.20 14.60; Zr112 11.37 10.92 15.24; F121 5.50 10.90 16.69; F123 8.24 9.57 16.44; F124 14.81 12.93 16.47; F126 4.81 7.33 17.01"}, {"state": "ZrF₂(OCH₃)₂", "formula": "ZrC₂H₆O₂F₂", "bonded_neighbours_Å": {"Zr1": "O4 1.91, O9 1.91, F2 1.92, F3 1.92"}, "bader_charges_e": {"Zr1": 2.67, "F2": -0.72, "F3": -0.72, "O4": -1.24, "O9": -1.24}, "homo_lumo_gap_eV": {"r²SCAN+rVV10": 6.53, "HSE06-D3(BJ)": 7.3}, "positions_Å": "Zr1 8.06 7.62 9.52; F2 9.68 6.70 9.04; F3 6.71 6.34 10.01; O4 8.40 8.77 11.01; C5 8.62 9.72 12.00; H6 8.48 10.73 11.60; H7 7.92 9.57 12.83; H8 9.64 9.64 12.39; O9 7.45 8.63 8.01; C10 7.01 9.49 7.00; H11 7.74 9.52 6.19; H12 6.05 9.14 6.60; H13 6.88 10.50 7.39"}, {"state": "ZrF₄", "formula": "ZrF₄", "bonded_neighbours_Å": {"Zr1": "F5 1.90, F3 1.90, F2 1.90, F4 1.90"}, "bader_charges_e": {"Zr1": 2.75, "F5": -0.69}}, {"state": "Si(CH₃)₃(OCH₃)", "formula": "SiC₄H₁₂O", "bonded_neighbours_Å": {"Si1": "O14 1.65, C6 1.86, C10 1.87, C2 1.87"}, "bader_charges_e": {"Si1": 3.05, "C10": -0.73, "O14": -1.42}}, {"state": "SiF(CH₃)₃", "formula": "SiC₃H₉F", "bonded_neighbours_Å": {"Si1": "F2 1.61, C11 1.86, C3 1.86, C7 1.86"}, "bader_charges_e": {"Si1": 3.06, "F2": -0.88, "C11": -0.75}}]}, "notes_on_the_results": {"doubts": ["In the surface with 1 OCH₃ on its Zr atom and 1 F fewer, 3 atoms that lay over 6 Å from the site have moved by over 0.9 Å, so its energy includes a wider rearrangement, and may depend on the cell.", "In the surface with 2 OCH₃ on its Zr atom and 2 F fewer, 3 atoms that lay over 6 Å from the site have moved by over 0.9 Å, so its energy includes a wider rearrangement, and may depend on the cell."]}, "run_times": ["r²SCAN+rVV10 relaxation in our DFT code, with the learned potential PET-MAD choosing the steps, 50 runs (127 to 140 atoms): 41 to 784 s each on 16 vCPUs (AMD EPYC, AMD EPYC 9755, Intel Xeon).", "r²SCAN+rVV10 single point in our DFT code, with a search for lower electronic states, 50 runs (127 to 140 atoms): 79 to 581 s each on 16 vCPUs (AMD EPYC, AMD EPYC 9755, Intel Xeon).", "search for low forms with the learned potential PET-MAD and D3(BJ), 12 runs (127 to 140 atoms): 774 to 5,855 s each on 16 vCPUs (AMD EPYC, Intel Xeon).", "search for low forms with the learned potential PET-MAD and D3(BJ), 2 runs (132 atoms): 2,909 to 4,368 s each on 32 vCPUs (AMD EPYC, Intel Xeon).", "rev-vdW-DF2 single point in our DFT code, with a search for lower electronic states, 5 runs (127 to 140 atoms): 92 to 201 s each on 16 vCPUs (AMD EPYC 9755).", "RPBE single point in our DFT code, with a search for lower electronic states, 5 runs (127 to 140 atoms): 79 to 151 s each on 16 vCPUs (AMD EPYC 9755).", "HSE06-D3(BJ) single point in our DFT code, with a search for lower electronic states, 5 runs (127 to 140 atoms): 18 to 21 s each on one H100.", "ωB97M-V single point in our DFT code, with a search for lower electronic states, 5 runs (127 to 140 atoms): 46 to 63 s each on one H100.", "search for a molecule's low forms with the learned potential OrbMol-v2, 6 runs (2 to 18 atoms): 9 to 34 s each on 8 vCPUs (AMD EPYC, Intel Xeon).", "r²SCAN+rVV10 relaxation of a molecule in our DFT code, with the learned potential OrbMol-v2 choosing the steps, 6 runs (2 to 18 atoms): 12 to 36 s each on 16 vCPUs (AMD EPYC).", "r²SCAN+rVV10 single point of a molecule in our DFT code, with a search for lower electronic states, 6 runs (2 to 18 atoms): 32 to 233 s each on 8 vCPUs (AMD EPYC, Intel Xeon).", "rev-vdW-DF2 single point of a molecule in our DFT code, with a search for lower electronic states, 6 runs (2 to 18 atoms): 18 to 117 s each on 8 vCPUs (AMD EPYC, Intel Xeon).", "RPBE single point of a molecule in our DFT code, with a search for lower electronic states, 6 runs (2 to 18 atoms): 9 to 66 s each on 8 vCPUs (AMD EPYC, Intel Xeon).", "HSE06-D3(BJ) single point of a molecule in our DFT code, with a search for lower electronic states, 3 runs (2 to 14 atoms): 19 to 38 s each on 8 vCPUs (AMD EPYC).", "ωB97M-V single point of a molecule in our DFT code, with a search for lower electronic states, 2 runs (2 to 6 atoms): 66 to 80 s each on 8 vCPUs (AMD EPYC).", "HSE06-D3(BJ) single point of a molecule in our DFT code, with a search for lower electronic states (13 atoms): 41 s on 16 vCPUs (AMD EPYC).", "ωB97M-V single point of a molecule in our DFT code, with a search for lower electronic states (13 atoms): 123 s on 16 vCPUs (AMD EPYC).", "HSE06-D3(BJ) single point of a molecule in our DFT code, with a search for lower electronic states, 2 runs (5 to 18 atoms): 10 to 12 s each on one H200.", "ωB97M-V single point of a molecule in our DFT code, with a search for lower electronic states, 3 runs (5 to 18 atoms): 14 to 20 s each on one H200.", "a run of our DFT code that needed more memory (14 atoms): 55 s on 8 vCPUs (AMD EPYC)."]}